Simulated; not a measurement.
{"step": "Al(Me-amd)Cl* → AlCl* + Me-amd*", "abbreviations": {"Me-amd": "N,N'-dimethylacetamidinate, C4H9N2"}, "face": "NiAl(100)", "about": "Part of a network of reactions for the thermal atomic layer deposition of NiAl on itself. The slab was cut from the crystal at rev-vdW-DF2's lattice (a = 2.881 Å), and is 8.6 Å thick, with its lowest 57% of atoms held and Al outermost. In rev-vdW-DF2 its surface energy is 26% above that of the lowest face that was tried, (110), at chemical potentials midway between those of the film's equilibria with its two neighbouring solids. In rev-vdW-DF2's tests of this slab with Cl, CO and an adatom, a finer k-mesh than the energies' moved an energy of adsorption by up to 0.02 eV (1.4%), a wider cell (where the site was the same) by 0.007 eV (0.4%), and more held layers by 0.03 eV (1.9%), where the percentages are of those energies' mean size.", "method": "Plane-wave PAW DFT in our DFT code. rev-vdW-DF2 made the structures and vibrations, from starts that learned potentials proposed, and r²SCAN+rVV10, optB88-vdW and RPBE are single points on those structures. optB88-vdW is close kin to rev-vdW-DF2, so their agreement shows little, and RPBE has no dispersion, so it binds large fragments too weakly. A star marks what is adsorbed. Each fragment is alone in its cell on a clean face, where a film that grows is crowded and rough. Energies are electronic, with no zero-point energy unless they say so. The slab is Al48Ni36, with its lowest 48 atoms held, in a cell of 1.00 nm² by 27.5 Å, with a dipole correction. Its k-mesh is 2×2 shifted for structures and 3×3 shifted for energies, which are extrapolated from a Gaussian smearing of 0.2 eV. Each energy had a search for lower electronic states. rev-vdW-DF2's also tested for a magnet, and the other methods have spin only where it found one. Wavenumbers are with the slab held still, so by the reduced mass the stretch of a bond to one of its atoms is too low, by up to about half where that atom is much the lighter. Reactants and products are each at their lowest found, and apart, from runs that aren't among those timed here. Atoms count as bonded within 1.22 times the sum of their covalent radii plus 0.1 Å, and hollows of different stacking aren't told apart.", "search": "The learned potential PET-MAD began 32 scans, and refined the lowest, which it also tried at 24 other places. Another learned potential climbed from 32 copies of the lowest tops. DFT tried 2 of the lowest paths, and a lower one may exist. Moves between sites and conformers are taken to be faster than the step. One calculator jumped between all these structures, which is the likely cause of any warning on its trajectory's energy.", "known_errors": ["Against 15 barriers of small molecules on Ru, Rh, Ir and NiAl, derived from measurements (three are those of functionals that match molecular beams, one of them RPBE), the mean absolute error was 0.41 eV (46% of the mean size) in rev-vdW-DF2, 0.50 (55%) in r²SCAN+rVV10, 0.35 (39%) in optB88-vdW and 0.16 (18%) in RPBE. On average rev-vdW-DF2 put the 7 from the gas 0.56 eV (77%) too low, the 5 splittings on the surface 0.29 eV (31%) too low and the 3 recombinations 0.28 eV (22%) too high. In rev-vdW-DF2, 29 differences between them of over 0.2 eV (0.87 on average) were 58% off, and 86% had the right sign. So rev-vdW-DF2 missed our pass mark (0.2 eV and 25%, with differences under 50% off and 85% right in sign). RPBE met it. Trends between faces are barely tested. No measured case had a halogen, a precursor or a large ligand, or was on Mo or a silicide.", "In all 26 whole reactions that were checked against tabulated enthalpies (of metal halides, carbonyls and RuO₄), all four methods put the way from the gaseous precursor to the film too far uphill, by a mean 1.6 to 1.9 eV a molecule (47% to 57% of the mean size). Their spread doesn't show this error, and how it's shared among the steps is unknown.", "A random 162 steps were searched again on PET-MAD alone, about three times as hard and from another seed. In rev-vdW-DF2 its top was over 0.1 eV lower (about 14% of a typical barrier) in 24, and that much higher in 11. Only 10 of the lower ones were converged saddles that lead to the products, and those were at most 0.5 eV lower.", "As a test of the program alone, VASP made r²SCAN+rVV10 single points on the same structures for 1099 steps of smaller fragments without spin. Its barriers differed from our DFT code's by a mean 0.004 eV (0.6% of their mean size), and by at most 0.03."], "outcome": "The top is a saddle that was converged on DFT's forces, with a negative curvature along its mode. DFT relaxations from its two sides gave the structures before and after it. Those could stop at 0.05 eV/Å, so either may be a shelf and no true minimum.", "top_above_the_reactants_eV": {"rev-vdW-DF2": 0.66, "r²SCAN+rVV10": 0.76, "optB88-vdW": 0.72, "RPBE": 0.47, "range": "0.29 eV, 44% of their mean size (0.10 eV without RPBE)"}, "reaction_energy_eV": {"rev-vdW-DF2": -0.06, "r²SCAN+rVV10": 0.01, "optB88-vdW": -0.07, "RPBE": -0.32, "range": "0.33 eV, 287% of their mean size (0.08 eV without RPBE)", "signs": "too near zero to tell"}, "rates": {"about": "By transition-state theory, at kT/h over the highest in free energy of the top and the two sides, with no tunnelling, diffusion or count of equivalent paths. Where two fragments meet, a constant is per site, and is to be multiplied by both coverages. The adsorbate's atoms vibrate harmonically on a rigid slab, with imaginary modes and those under 50 cm⁻¹ raised to that, which understates the entropy of what is loosely bound.", "°C": [200, 300, 400], "forward": {"rev-vdW-DF2_zero_point_change_to_the_top_eV": 0.01, "rev-vdW-DF2_prefactor_over_the_top_at_300_°C_per_s": "5.7e+13", "log10_rate_constant_per_s": {"rev-vdW-DF2": [6.6, 7.9, 8.8], "r²SCAN+rVV10": [5.6, 7.0, 8.1], "optB88-vdW": [6.0, 7.4, 8.4], "RPBE": [8.6, 9.6, 10.2], "range": [3.0, 2.6, 2.1], "range_without_RPBE": [1.0, 0.9, 0.7]}}, "backward": {"rev-vdW-DF2_zero_point_change_to_the_top_eV": 0.04, "rev-vdW-DF2_prefactor_over_the_top_at_300_°C_per_s": "1.1e+13", "log10_rate_constant_per_s": {"rev-vdW-DF2": [4.9, 6.3, 7.3], "r²SCAN+rVV10": [4.7, 6.1, 7.2], "optB88-vdW": [4.2, 5.8, 6.9], "RPBE": [4.2, 5.8, 6.9], "range": [0.7, 0.5, 0.4], "range_without_RPBE": [0.7, 0.5, 0.4]}}}, "in_rev-vdW-DF2": {"apart": {"Al(Me-amd)Cl*": "Al to 3 Al; N to 1 Al (×2); C to 1 Al", "AlCl*": "Al to 4 Al", "Me-amd*": "N to 2 Al (×2); C to 1 Al"}, "along_the_path": {"before": {"eV_against_the_top_on_the_structures_mesh": -0.02, "parting_Al1–N6_Å": 2.2, "bonded": "Al to 2 Al; N to 1 Al (×2)"}, "top": {"eV_against_the_top_on_the_structures_mesh": 0.0, "parting_Al1–N6_Å": 2.51, "bonded": "Al to 2 Al; N to 1 Al (×2)"}, "after": {"eV_against_the_top_on_the_structures_mesh": -0.91, "parting_Al1–N6_Å": 4.42, "bonded": "Al to 4 Al; N to 1 Al (×2)"}}, "at_the_top": {"bonds_to_the_slab_Å": {"Al1–Al(s)": [2.52, 2.6], "N6–Al(s)": [2.0], "N12–Al(s)": [1.97]}, "own_bonds_Å": {"C2–N6": 1.48, "N6–C7": 1.37, "C7–C8": 1.5, "C7–N12": 1.33, "N12–C13": 1.47, "Al1–Cl17": 2.17}, "bader_charge_e": -1.32, "bader_charges_e": {"Al1": 0.53, "C2": 0.28, "N6": -1.41, "C7": 0.96, "C8": 0.01, "N12": -1.38, "C13": 0.31, "Cl17": -0.83}, "work_function_eV": {"clean": 4.22, "with_it": 3.8}, "largest_move_of_a_slab_atom_Å": 0.16, "wavenumbers_cm-1": "97i 50 57 77 103 119 135 160 168 193 196 219 237 251 270 318 363 430 481 517 544 613 814 949 1000 1021 1080 1091 1105 1124 1138 1327 1348 1374 1401 1409 1426 1428 1435 1448 1460 1497 2901 2909 2946 2951 2976 3003 3010 3025 3062", "structure_Å": "Al1 0.00 0.00 2.07; C2 0.80 -3.06 2.84; H3 -0.18 -3.25 2.38; H4 1.36 -4.01 2.86; H5 0.62 -2.71 3.87; N6 1.48 -2.03 2.04; C7 2.54 -1.40 2.62; C8 3.03 -1.84 3.97; H9 2.43 -1.38 4.77; H10 2.94 -2.93 4.07; H11 4.08 -1.57 4.12; N12 3.10 -0.35 2.01; C13 3.99 0.50 2.81; H14 4.03 1.49 2.33; H15 5.02 0.11 2.85; H16 3.60 0.64 3.83; Cl17 -0.03 0.14 4.23; Al(s) -1.14 -0.90 0.00; Al(s) 0.59 1.59 0.09; Al(s) 1.38 -2.38 0.07; Al(s) 2.97 -0.05 0.07"}}, "notes_on_the_results": {"doubts": ["The minimum just after the top lies 0.25 eV below the products apart, so the way back from there is that much higher."]}, "run_times": ["a search for a fragment's poses with the learned potential PET-MAD (101 atoms): 778 s on 16 vCPUs (Intel Xeon).", "a search for a step's saddles with the learned potential PET-MAD (101 atoms): 899 s on 16 vCPUs (AMD EPYC).", "rev-vdW-DF2 search for a saddle and its ends in our DFT code, with the learned potential PET-MAD choosing the steps (101 atoms): 2,149 s on 16 vCPUs (Intel Xeon).", "rev-vdW-DF2 relaxation of a slab in our DFT code (84 atoms): 53 s on 16 vCPUs (Intel Xeon).", "rev-vdW-DF2 single point on a slab in our DFT code, with a search for lower electronic states, 3 runs (84 to 101 atoms): 37 to 503 s each on 16 vCPUs (AMD EPYC, Intel Xeon).", "r²SCAN+rVV10 single point on a slab in our DFT code, with a search for lower electronic states, 2 runs (84 to 101 atoms): 130 to 166 s each on 16 vCPUs (AMD EPYC).", "optB88-vdW single point on a slab in our DFT code, with a search for lower electronic states, 2 runs (84 to 101 atoms): 48 to 73 s each on 16 vCPUs (AMD EPYC, Intel Xeon).", "RPBE single point on a slab in our DFT code, with a search for lower electronic states, 2 runs (84 to 101 atoms): 44 to 84 s each on 16 vCPUs (Intel Xeon).", "searches for saddles and their ends with a learned potential, and not DFT (101 atoms): 28 s on one shared H100.", "rev-vdW-DF2 force constants of an adsorbate by finite differences in our DFT code, 3 runs (101 atoms): 442 to 497 s each on 16 vCPUs (AMD EPYC)."]}